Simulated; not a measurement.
{"formula": "K2Tl2ZnF6", "space_group": "C2/m", "property": "relaxed structure and formation energy", "method": {"name": "r²SCAN", "program": "our DFT code", "known_error": "On oxides and halides in our tests, it missed measured formation enthalpies by 0.07 eV per atom and volumes by 1% on average. Its competing phases and elements may have used any of our builds. Put on one zero, their energies agreed within 0.13 meV per atom in nine of ten, but about one magnetic run in fifty ended in another state."}, "notes": ["A learned potential took the relaxation's first steps, and DFT finished it. No distortion of lower symmetry was looked for, except any that an order of spins or orbitals brings, so the crystal may be unstable against one.", "The values with spin–orbit coupling rest on a further run, with no atom moved. All the others leave it out. In our tests on six compounds, our DFT code and VASP differed by 0.01 eV per atom on average in the coupling's effect on the formation energy.", "The hull is built from a list of measured and predicted phases of these elements, in the same method. Most of those were relaxed by a learned potential and then loosely by DFT, which in a few left the potential's cell as it was.", "Without spin–orbit coupling, which lowers free atoms of Tl, Pb, Bi and Po, the cohesive energy is too high.", "A label such as F1 counts that element's sites, in the structure's order.", "The formation energy is relative to bcc K, hcp Tl, hcp Zn and F₂ molecules.", "Our list of phases has no other structure of this formula, so none was compared.", "Without spin–orbit coupling, the gap in r²SCAN of a halide of Tl or Pb is typically about 10% too narrow.", "With spin–orbit coupling a gap in r²SCAN is usually too narrow, so it needn't be nearer the real one than the gap without."], "values": {"formation_energy_eV_per_atom": -2.439, "energy_above_hull_meV_per_atom": 74, "cohesive_energy_eV_per_atom": 3.59, "band_gap_eV": 3.88, "gap_is_direct": false, "least_direct_gap_eV": 4.15, "density_g_per_cm3": 5.24, "volume_Å3_per_atom": 19.19, "magnetic_order": "none", "formation_energy_with_spin_orbit_eV_per_atom": -2.407, "band_gap_with_spin_orbit_eV": 3.7, "least_direct_gap_with_spin_orbit_eV": 3.97, "dimensions_of_bonding": 3, "is_polar": false, "nearest_neighbours_Å": {"Zn–F": 2.02, "Tl–F": 2.59, "K–F": 2.6}, "neighbours": {"K": "6 F (2 at 2.60, 2 at 2.62 and 2 at 2.72 Å)", "Tl": "4 F (2 at 2.59 and 2 at 2.66 Å) [TlF₄, all to one side, with angles of 68, 89, 100 and 163°]", "Zn": "6 F (4 at 2.02 and 2 at 2.14 Å) [ZnF₆ octahedron]", "F1": "1 Zn at 2.14 Å, 2 Tl at 2.59 Å and 2 K at 2.72 Å", "F2": "1 Zn at 2.02 Å, 2 K at 2.60 and 2.62 Å and 1 Tl at 2.66 Å"}, "shortest_distances_of_other_pairs_Å": {"K–K": 3.32, "Tl–Tl": 3.64, "K–Tl": 3.65, "K–Zn": 3.65, "Tl–Zn": 3.66}, "lowest_mixture_of_other_formulas": [{"formula": "K2ZnF4", "space_group": "I4/mmm", "share_of_atoms": 0.636, "formation_energy_eV_per_atom": -2.874, "structure_is_from": "the Materials Project"}, {"formula": "TlF", "space_group": "Pbcm", "share_of_atoms": 0.364, "formation_energy_eV_per_atom": -1.882, "structure_is_from": "the Materials Project"}], "energy_above_that_mixture_meV_per_atom": 74}, "structure": {"cell": {"a": 6.51, "b": 10.649, "c": 6.319, "beta": 105.48}, "sites": [["K", "4g", 0, 0.3442, 0], ["Tl", "4h", 0, 0.1734, 0.5], ["Zn", "2a", 0, 0, 0], ["F", "4i", 0.1884, 0, 0.7697], ["F", "8j", 0.1846, 0.1363, 0.1775]], "relaxed_in": "r²SCAN", "before_relaxation": {"source": "a calculated one from the Alexandria database", "space_group": "C2/m", "cell": {"a": 6.581, "b": 10.898, "c": 6.475, "beta": 105.33}, "sites": [["K", "4g", 0, 0.3428, 0], ["Tl", "4h", 0, 0.169, 0.5], ["Zn", "2a", 0, 0, 0], ["F", "4i", 0.1933, 0, 0.7732], ["F", "8j", 0.1839, 0.1367, 0.1791]]}}, "notes_on_the_results": {"notes": ["Through its 4 F, Tl shares edges with 1 Tl and 2 Zn. Through its 6 F, Zn shares edges with 4 Tl. That count leaves out K.", "No moments survive from a start with parallel spins.", "The band gap is indirect, from the zone-boundary point k = (0, 0, 0.5) to a point near k = (0.2, 1, −0.04). The least direct gap lies at a point near k = (0.22, 1, 0.19). Here k is in the reciprocal axes of the conventional cell."]}, "run_times": {"relaxation_and_ground_state": ["The learned potential PET-MAD, first guess at the structure, which DFT may not use (11 atoms): 17 s on 4 vCPUs (AMD EPYC).", "Our DFT code, r²SCAN single point, 3 runs (11 atoms): from 8 s (30 k-points) to 32 s (192 k-points) on 4 vCPUs (Intel Xeon), summing to 62 s.", "Our DFT code, r²SCAN relaxation (11 atoms, 45 k-points, 5 steps): 29 s on 4 vCPUs (Intel Xeon).", "Our DFT code, r²SCAN single point with band energies, 2 runs (11 atoms, 45 k-points): 18 s (bands at 25 k-points) and 26 s (bands at 76 k-points) on 4 vCPUs (Intel Xeon).", "Our DFT code, r²SCAN+SOC single point with band energies, 2 runs (11 atoms, 30 k-points): 8 s (bands at 14 k-points) and 14 s (with a search for the band edges over many further k-points) on 16 vCPUs (Intel Xeon).", "Together these used 16 vCPU-minutes."]}}